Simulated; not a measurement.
{"formula": "Sr3Hf2O7", "space_group": "Ccce", "property": "phonon spectrum", "method": {"name": "harmonic phonons by finite displacements in r²SCAN", "program": "Our DFT code for the forces and phonopy 4.13 for the interpolation, with our own scripts for the force constants and sums", "known_error": "In our tests of r²SCAN, 11 of 136 crystals with a measured structure had an imaginary mode, and in 7 crystals whose lowest mode was at 20i to 73i cm⁻¹, VASP's lay within 9 cm⁻¹ of it."}, "notes": ["The force constants are from frozen waves at 6 distinct wavevectors, on a superlattice that is at least 11 Å across.", "The LO–TO splitting is from Born charges and ε∞ found by perturbation theory in our DFT code with r²SCAN.", "The zone's boundary is listed only where a wave doubles the cell.", "The dispersion's lines are in the reciprocal axes of the conventional cell, and run from Γ up to the wave that doubles the primitive cell. A point with * is interpolated, which is least sure for the lowest branches, and can make a real mode imaginary. At ζ = 0 the longitudinal modes have their shift for that direction.", "A negative frequency is an imaginary one.", "Wavevectors q are in the reciprocal axes of the conventional cell. After ≡ comes the shortest equivalent one.", "The values leave out spin–orbit coupling.", "The remaining notes are on the crystal's structure and ground state.", "The gap in r²SCAN is typically 20 to 30% too narrow, by our tests."], "caution": "Some of these results are doubtful; see the notes after them.", "structure": {"origin_choice": 2, "cell": {"a": 5.729, "b": 21.286, "c": 5.728}, "sites": [["Sr", "4a", 0, 0.25, 0.25], ["Sr", "8f", 0, 0.0615, 0.25], ["Hf", "8f", 0, 0.6516, 0.25], ["O", "4b", 0, 0.25, 0.75], ["O", "8f", 0, 0.5537, 0.25], ["O", "16i", 0.1992, 0.1532, 0.0507]], "relaxed_in": "r²SCAN", "starting_structure": "a calculated one from the Materials Project"}, "values": {"has_imaginary_modes": true, "most_imaginary_frequency_cm-1": -77, "most_imaginary_at": "q = (1, 0, 0) ≡ (0, 1, 0)", "highest_frequency_cm-1": 822, "optical_frequencies_at_gamma_cm-1": [-76, -38, 6, 52, 59, 62, 66, 66, 67, 68, 99, 99, 106, 106, 114, 126, 132, 143, 147, 154, 154, 155, 163, 165, 168, 168, 175, 175, 179, 185, 196, 215, 216, 233, 234, 237, 238, 256, 263, 266, 267, 267, 274, 276, 278, 285, 293, 313, 349, 357, 391, 393, 427, 430, 441, 483, 503, 505, 553, 553, 557, 557, 573, 592, 623, 625, 718, 811, 822], "frequencies_at_zone_boundary_cm-1": {"q = (1, 0, 0) ≡ (0, 1, 0)": [-77, -43, 2, 40, 40, 41, 50, 56, 62, 66, 68, 76, 83, 102, 102, 103, 104, 109, 114, 127, 132, 143, 147, 154, 155, 161, 165, 168, 177, 180, 183, 184, 189, 196, 199, 200, 233, 241, 242, 247, 256, 262, 267, 267, 267, 274, 277, 277, 293, 312, 349, 357, 391, 393, 419, 427, 432, 441, 483, 505, 553, 553, 557, 557, 573, 590, 623, 625, 653, 734, 811, 822], "q = (0, 0, 1/2)": [45, 45, 68, 68, 71, 71, 77, 77, 78, 78, 79, 79, 95, 95, 105, 105, 121, 121, 129, 129, 149, 149, 150, 150, 152, 152, 161, 161, 185, 185, 187, 187, 217, 217, 220, 220, 232, 232, 235, 235, 259, 259, 268, 268, 288, 288, 321, 321, 323, 323, 350, 350, 387, 387, 410, 410, 429, 429, 492, 492, 536, 536, 576, 576, 589, 589, 592, 592, 768, 768, 782, 782], "q = (1/2, 1/2, 0)": [48, 48, 62, 62, 68, 68, 79, 79, 81, 81, 85, 85, 95, 95, 105, 105, 120, 120, 132, 132, 143, 143, 147, 147, 152, 152, 164, 164, 184, 184, 191, 191, 215, 215, 218, 218, 223, 223, 243, 243, 258, 258, 271, 271, 275, 275, 320, 320, 339, 339, 352, 352, 384, 384, 410, 410, 428, 428, 499, 499, 530, 530, 577, 577, 589, 589, 592, 592, 767, 767, 782, 782], "q = (1, 0, 1/2) ≡ (0, 1, 1/2)": [51, 51, 60, 60, 65, 65, 80, 80, 80, 80, 90, 90, 91, 91, 106, 106, 126, 126, 135, 135, 138, 138, 145, 145, 151, 151, 167, 167, 177, 177, 194, 194, 204, 204, 220, 220, 221, 221, 249, 249, 256, 256, 268, 268, 273, 273, 317, 317, 350, 350, 356, 356, 379, 379, 410, 410, 427, 427, 512, 512, 517, 517, 579, 579, 589, 589, 592, 592, 767, 767, 783, 783], "q = (1/2, 1/2, 1/2)": [63, 63, 72, 72, 76, 76, 86, 86, 90, 90, 96, 96, 99, 99, 108, 108, 109, 109, 122, 122, 137, 137, 151, 151, 164, 164, 181, 181, 191, 191, 201, 201, 204, 204, 211, 211, 234, 234, 254, 254, 261, 261, 285, 285, 311, 311, 318, 318, 335, 335, 346, 346, 391, 391, 395, 395, 435, 435, 502, 502, 524, 524, 539, 539, 545, 545, 588, 588, 771, 771, 787, 787]}, "dispersion_cm-1": {"(ζ, 0, 0)": {"ζ = 0": [-76, -38, 0, 0, 0, 14, 52, 62, 66, 66, 67, 68, 68, 99, 106, 106, 114, 126, 132, 134, 143, 147, 154, 154, 155, 163, 165, 167, 168, 175, 179, 185, 196, 206, 215, 216, 234, 237, 238, 245, 257, 263, 266, 267, 274, 276, 278, 285, 293, 313, 348, 357, 391, 393, 398, 427, 430, 441, 483, 503, 505, 553, 553, 557, 573, 592, 623, 625, 700, 718, 811, 822], "ζ = 1/2*": [44, 52, 57, 65, 70, 73, 75, 79, 80, 82, 84, 87, 93, 96, 106, 106, 115, 123, 128, 137, 138, 145, 150, 150, 150, 151, 157, 174, 177, 184, 191, 191, 210, 217, 220, 220, 220, 231, 231, 247, 256, 259, 268, 269, 273, 288, 316, 321, 323, 348, 353, 356, 379, 388, 409, 411, 428, 429, 493, 512, 516, 537, 577, 578, 588, 589, 592, 592, 767, 767, 782, 783], "ζ = 1": [-77, -43, 2, 40, 40, 41, 50, 56, 62, 66, 68, 76, 83, 102, 102, 103, 104, 109, 114, 127, 132, 143, 147, 154, 155, 161, 165, 168, 177, 180, 183, 184, 189, 196, 199, 200, 233, 241, 242, 247, 256, 262, 267, 267, 267, 274, 277, 277, 293, 312, 349, 357, 391, 393, 419, 427, 432, 441, 483, 505, 553, 553, 557, 557, 573, 590, 623, 625, 653, 734, 811, 822]}, "(0, ζ, 0)": {"ζ = 0": [-76, -38, 0, 0, 0, 6, 52, 59, 62, 66, 66, 67, 68, 99, 99, 106, 106, 114, 126, 132, 143, 147, 154, 154, 155, 164, 165, 168, 172, 175, 175, 179, 185, 196, 215, 216, 233, 234, 237, 238, 256, 263, 266, 267, 267, 274, 276, 278, 293, 313, 349, 357, 391, 393, 423, 427, 430, 441, 483, 505, 553, 553, 557, 557, 573, 592, 623, 625, 651, 734, 811, 822], "ζ = 1/2*": [-67, -66, 24, 24, 42, 46, 49, 58, 59, 61, 63, 71, 72, 100, 101, 105, 105, 118, 124, 133, 134, 134, 155, 155, 156, 163, 163, 173, 173, 177, 178, 180, 186, 196, 207, 208, 233, 240, 241, 242, 259, 259, 267, 267, 269, 269, 276, 278, 304, 304, 353, 353, 392, 392, 421, 429, 431, 439, 484, 505, 553, 553, 557, 557, 573, 591, 623, 625, 652, 734, 811, 822], "ζ = 1": [-77, -43, 2, 40, 40, 41, 50, 56, 62, 66, 68, 76, 83, 102, 102, 103, 104, 109, 114, 127, 132, 143, 147, 154, 155, 161, 165, 168, 177, 180, 183, 184, 189, 196, 199, 200, 233, 241, 242, 247, 256, 262, 267, 267, 267, 274, 277, 277, 293, 312, 349, 357, 391, 393, 419, 427, 432, 441, 483, 505, 553, 553, 557, 557, 573, 590, 623, 625, 653, 734, 811, 822]}, "(0, 0, ζ)": {"ζ = 0": [-76, -38, 0, 0, 0, 6, 52, 59, 63, 66, 66, 68, 75, 99, 106, 106, 114, 126, 132, 133, 143, 147, 154, 154, 155, 163, 166, 167, 168, 175, 179, 185, 196, 210, 215, 216, 233, 234, 237, 245, 256, 263, 267, 267, 274, 276, 278, 285, 293, 313, 349, 357, 391, 393, 398, 427, 430, 441, 483, 503, 505, 553, 553, 557, 573, 592, 623, 625, 700, 718, 811, 822], "ζ = 1/4*": [-55, 39, 44, 45, 60, 62, 66, 67, 70, 73, 77, 79, 86, 95, 103, 106, 117, 118, 119, 140, 141, 142, 154, 154, 160, 160, 164, 164, 177, 179, 186, 192, 203, 213, 216, 219, 220, 237, 242, 243, 246, 265, 267, 268, 283, 293, 294, 308, 313, 315, 341, 347, 383, 400, 404, 419, 430, 436, 486, 499, 513, 563, 565, 565, 569, 577, 613, 616, 726, 737, 800, 814], "ζ = 1/2": [45, 45, 68, 68, 71, 71, 77, 77, 78, 78, 79, 79, 95, 95, 105, 105, 121, 121, 129, 129, 149, 149, 150, 150, 152, 152, 161, 161, 185, 185, 187, 187, 217, 217, 220, 220, 232, 232, 235, 235, 259, 259, 268, 268, 288, 288, 321, 321, 323, 323, 350, 350, 387, 387, 410, 410, 429, 429, 492, 492, 536, 536, 576, 576, 589, 589, 592, 592, 768, 768, 782, 782]}}, "density_of_states": {"bin_width_cm-1": 50, "percent_of_modes": [2, 16, 14, 12, 11, 9, 6, 4, 6, 1, 4, 7, 1, 0, 1, 3, 1], "percent_imaginary": 0.7}, "mean_frequency_cm-1": null, "zero_point_energy_meV_per_atom": null, "vibrational_entropy_J_per_K_mol_atoms": null, "isochoric_heat_capacity_J_per_K_mol_atoms": null}, "ground_state": {"method": "r²SCAN", "program": "our DFT code", "energy_above_hull_meV_per_atom": 11, "magnetic_order": "none"}, "notes_on_the_results": {"notes": ["There are imaginary modes at 2 of the 6 wavevectors that were calculated. The lowest calculated mode is 77i cm⁻¹ at the zone-boundary point q = (1, 0, 0) ≡ (0, 1, 0). It has 74% of its kinetic energy on O and 26% on Sr. O moves furthest. So the crystal would distort at 0 K, unless zero-point motion prevents it. Heat can make such a structure stable, which harmonic phonons can't show.", "The optical frequencies at Γ are without the shift of the longitudinal modes, which takes none above the highest.", "The sums over the modes don't count as values, since they need every mode to be real. With every imaginary mode, which is 0.7% of all, taken as a real one of the same size, the sums over the zone give a mean frequency of 280 cm⁻¹, a zero-point energy of 52.1 meV per atom, and at 298 K an entropy of 26.5 and a heat capacity of 20.8 J/(K·mol of atoms). The lowest gap in the spectrum runs from 441 to 483 cm⁻¹."]}, "run_times": {"this_property": ["Our DFT code, r²SCAN single point (24 atoms, 48 k-points): 32 s on 4 vCPUs (AMD EPYC).", "Our DFT code, r²SCAN single point, 89 runs: from 10 s (24 atoms, 48 k-points) to 46 s (48 atoms, 24 k-points) on 16 vCPUs (AMD EPYC), summing to 40 min.", "Our DFT code, r²SCAN DFPT permittivity and Born charges with their ground state (24 atoms, 32 k-points, further k-points of its own for the field's response): 34 s on 16 vCPUs (AMD EPYC).", "phonopy, phonon spectrum and thermal properties from given force constants (24 atoms): 7 s on 4 vCPUs (AMD EPYC).", "phonopy, phonon density of states from given force constants (24 atoms): 3 s on 4 vCPUs (AMD EPYC).", "phonopy, phonon dispersion from given force constants (24 atoms): 2 s on 4 vCPUs (AMD EPYC).", "Together these used 11 vCPU-hours."]}}